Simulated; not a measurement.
{"formula": "Li2Sc2ZrS6", "space_group": "C2/m", "property": "refractive index and optical absorption", "method": {"name": "r²SCAN by independent particles, moved to HSE06's gap, without excitons, local fields, phonons or spin–orbit coupling", "program": "dft", "known_error": "In our tests on 54 crystals with direct gaps over 1.2 eV, it missed the refractive index measured below the gap by 3% on average, while Abbe numbers were about a quarter too high, and absorption near the edge was often only half the measured."}, "notes": ["The onsets share the error of HSE06's gap. In our tests on 150 semiconductors to which it gave 1 to 4 eV, HSE06 missed the measured gap by 0.3 eV on average, and was up to about 1 eV too narrow in ionic ones.", "Coordinates of k are in the reciprocal axes of the conventional cell.", "The remaining notes are on the crystal's structure and ground state.", "The gap in r²SCAN is typically 20 to 30% too narrow, by our tests."], "caution": "Some of these results are doubtful; see the notes after them.", "values": {"refractive_index_at_long_wavelengths": 2.55, "electronic_permittivity": 6.48, "refractive_index_at_589_nm": 2.77, "refractive_index_at_589_nm_by_polarisation": {"perpendicular to the ab plane": 2.55, "along a": 2.86, "along b": 2.88}, "birefringence_at_long_wavelengths": 0.235, "birefringence_at_589_nm": 0.332, "abbe_number": null, "onset_of_direct_absorption_at_1_per_μm_eV": 3.1, "onset_above_band_gap_eV": 0.88, "onset_of_direct_absorption_at_10_per_μm_eV": 3.2, "direct_absorption_at_589_nm_per_μm": 0, "efficiency_of_an_ideal_solar_cell_0.5_μm_thick_by_direct_absorption_percent": 2.8}, "structure": {"cell": {"a": 6.408, "b": 11.059, "c": 6.483, "beta": 109.14}, "sites": [["Li", "4g", 0, 0.167, 0], ["Sc", "4h", 0, 0.334, 0.5], ["Zr", "2c", 0, 0, 0.5], ["S", "4i", 0.2502, 0, 0.2634], ["S", "8j", 0.2421, 0.1673, 0.7363]], "relaxed_in": "r²SCAN", "starting_structure": "a calculated one from the Alexandria database"}, "ground_state": {"method": "r²SCAN", "program": "dft", "energy_above_hull_meV_per_atom": 9, "magnetic_order": "none"}, "notes_on_the_results": {"notes": ["Every transition is moved up by 0.62 eV, which makes the least direct gap 2.77 eV, as in HSE06. The band gap in HSE06 is 2.22 eV, and without phonons nothing is absorbed between the two.", "The transition across r²SCAN's least direct gap, at a point near k = (0, 0.78, 0), is forbidden or nearly so: its Kane energy 2|p|²/m is under 0.01 eV. The first transition at that point whose mean Kane energy is 1 eV or more lies 0.89 eV higher.", "Direct absorption that is under 1 per μm, but can still matter in a thick piece, begins at the least direct gap of 2.77 eV.", "The polarisations' onsets lie close together: their spread, from where one reaches 1 per μm to where all do, is 0.04 eV.", "Up to 10 eV, the mean ε₂, smoothed by 0.1 eV, has peaks of 13 at 3.7 eV and 10 at 6.0 eV.", "The mean index rises by 0.2216 from 656 to 486 nm, for an Abbe number of 8.0, which doesn't count, since with phonons the crystal would absorb some of that light across its indirect gap.", "Sunlight (AM1.5G) offers 10.3 mA/cm² above the band gap of 2.22 eV, of which a film 500 nm thick on a mirror, with no reflection at its front, absorbs 1.6 by direct transitions. With only the radiative loss of a perfect absorber with that gap, a film's efficiency would be 2.8%. With so indirect a gap a real film also absorbs with a phonon's help, as silicon does, and could be far more efficient."]}, "run_times": {"this_property": ["HSE06 single point with band energies (11 atoms, 36 k-points, bands at 6 k-points): 13 s on 16 vCPUs (Intel Xeon).", "r²SCAN single point with independent-particle optics (11 atoms, 84 k-points, 96 bands, k·p interpolation between the k-points): 50 s on 4 vCPUs (Intel Xeon).", "r²SCAN single point with independent-particle optics (11 atoms, 84 k-points, 1 k-point for the optics, 33 empty bands): 22 s on 4 vCPUs (Intel Xeon).", "Together these used 8.3 vCPU-minutes."]}}